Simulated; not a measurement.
{"formula": "MgNiP4O12", "space_group": "C2/c", "property": "electric field gradients and quadrupole couplings", "method": {"name": "r²SCAN+U (U = 2.4 eV on Ni)", "program": "our DFT code", "known_error": "In our tests on 74 crystals, none a known magnet or with a U, 83 quadrupole couplings lay typically 10% from the measured ones, but small ones can be far off, and in four salts with nearly degenerate d orbitals Fe's Mössbauer splittings were mostly 1.6 to 3 times too large."}, "notes": ["The gradients are for atoms at rest. Vzz is the tensor's principal value of largest size. A coupling is the size of eQVzz/h, for the isotope's tabulated quadrupole moment Q (Stone, IAEA, INDC(NDS)-0833, 2021). A site's number counts its element's sites in the structure's order.", "The gradient at Ni is less sure than the known error says. In our repeats of gradients over 0.3 × 10²¹ V/m² that passed our other checks, our DFT code's and VASP's sizes differed by over a quarter at 17 of 48 sites of Ni and 12 of 44 of Ir, against 4% of all others.", "The gradients are those of the magnetic state, whose order, uneven filling of the orbitals or slight distortion can give a site a gradient or an asymmetry that the structure's symmetry forbids. Where it makes a site's atoms differ, the largest is given. An NQR line leaves out the hyperfine field of that order, which would split it.", "The remaining notes are on the crystal's structure and ground state.", "In our tests on oxides of divalent Mn or Ni, the gap in r²SCAN with a U was mostly too narrow, by up to 1.8 eV.", "r²SCAN+U can choose the wrong magnetic order, or give one to a crystal that really has none."], "structure": {"cell": {"a": 11.687, "b": 8.248, "c": 9.934, "beta": 118.73}, "sites": [["Mg", "4e", 0, 0.554, 0.25], ["Ni", "4c", 0.25, 0.25, 0], ["P", "8f", 0.0093, 0.2382, 0.4774], ["P", "8f", 0.197, 0.0091, 0.6973], ["O", "8f", 0.0293, 0.3811, 0.4035], ["O", "8f", 0.049, 0.2581, 0.9169], ["O", "8f", 0.0745, 0.1064, 0.1507], ["O", "8f", 0.1458, 0.1469, 0.5682], ["O", "8f", 0.2009, 0.4175, 0.8233], ["O", "8f", 0.2341, 0.076, 0.8499]], "relaxed_in": "r²SCAN+U (U = 2.4 eV on Ni)", "starting_structure": "a calculated one from the Materials Project"}, "values": {"sites": {"Mg": {"Vzz_1e21_V_per_m2": 0.68, "asymmetry": 0.41, "Vzz_axis": "towards a neighbouring O", "isotope": "25Mg", "quadrupole_coupling_size_MHz": 3.28, "highest_NQR_line_MHz": 0.955}, "Ni": {"Vzz_1e21_V_per_m2": -2.56, "asymmetry": 0.04, "isotope": "61Ni", "quadrupole_coupling_size_MHz": 10.0, "highest_NQR_line_MHz": 5.02}, "P1": {"Vzz_1e21_V_per_m2": -7.31, "asymmetry": 0.58}, "P2": {"Vzz_1e21_V_per_m2": -6.97, "asymmetry": 0.67}, "O1": {"Vzz_1e21_V_per_m2": 8.97, "asymmetry": 0.12, "isotope": "17O", "quadrupole_coupling_size_MHz": 5.55, "highest_NQR_line_MHz": 1.66}, "O2": {"Vzz_1e21_V_per_m2": 8.74, "asymmetry": 0.58, "isotope": "17O", "quadrupole_coupling_size_MHz": 5.41, "highest_NQR_line_MHz": 1.53}, "O3": {"Vzz_1e21_V_per_m2": 14.1, "asymmetry": 0.21, "isotope": "17O", "quadrupole_coupling_size_MHz": 8.72, "highest_NQR_line_MHz": 2.59}, "O4": {"Vzz_1e21_V_per_m2": 13.6, "asymmetry": 0.38, "isotope": "17O", "quadrupole_coupling_size_MHz": 8.41, "highest_NQR_line_MHz": 2.46}, "O5": {"Vzz_1e21_V_per_m2": 9.05, "asymmetry": 0.56, "isotope": "17O", "quadrupole_coupling_size_MHz": 5.6, "highest_NQR_line_MHz": 1.59}, "O6": {"Vzz_1e21_V_per_m2": 9.9, "asymmetry": 0.07, "isotope": "17O", "quadrupole_coupling_size_MHz": 6.13, "highest_NQR_line_MHz": 1.84}}}, "ground_state": {"method": "r²SCAN+U", "program": "our DFT code", "energy_above_hull_meV_per_atom": 0, "magnetic_order": "antiferromagnetic"}, "run_times": {"this_property": ["Our DFT code, r²SCAN+U single point with electric field gradients (36 atoms, 100 k-points, spin-polarised): 92 s on 16 vCPUs (AMD EPYC)."]}}